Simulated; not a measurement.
{"formula": "YPS4", "space_group": "P-1", "property": "spin–orbit splittings at the band edges", "method": {"name": "r²SCAN with spin–orbit coupling", "program": "dft", "known_error": "In our tests on 11 semiconductors with no atom heavier than tellurium, r²SCAN's split-off energies were typically 5% under the measured ones (in Carrier and Wei, arXiv:cond-mat/0403409), while its gaps are usually too narrow, and its spin splittings have had only one test against measurement (Sakano et al., arXiv:1205.3005)."}, "notes": ["The bands, and so the gap, were made self-consistent with spin–orbit coupling, with no atom moved.", "The crystal has an inversion, which with time reversal keeps every level twofold, so no band's spins are split.", "Coordinates of k are in the reciprocal axes of the conventional cell.", "The remaining notes are on the crystal's structure and ground state.", "The gap in r²SCAN+rVV10 is typically 20 to 30% too narrow, by our tests."], "caution": "The crystal's structure or ground state is in some doubt; see the notes after the results.", "structure": {"cell": {"a": 6.401, "b": 6.51, "c": 6.852, "alpha": 86.93, "beta": 87.51, "gamma": 84.22}, "sites": [["Y", "2i", 0.2093, 0.2118, 0.0658], ["P", "2i", 0.302, 0.7589, 0.7957], ["S", "2i", 0.0951, 0.0162, 0.7389], ["S", "2i", 0.1168, 0.523, 0.7635], ["S", "2i", 0.3796, 0.7694, 0.085], ["S", "2i", 0.4403, 0.2582, 0.3804]], "relaxed_in": "r²SCAN+rVV10", "starting_structure": "a calculated one from the Alexandria database"}, "values": {"r²SCAN_gap_without_the_coupling_eV": 2.39, "r²SCAN_gap_with_the_coupling_eV": 2.39, "valence_top_at": "near k = (−0.42, 0.04, 0.17)", "conduction_bottom_at": "near k = (0.08, 0.02, 0.29)", "valence_spin_splitting_meV": 0, "valence_spin_splitting_coefficient_α_eV_Å": 0, "conduction_spin_splitting_meV": 0, "conduction_spin_splitting_coefficient_α_eV_Å": 0}, "ground_state": {"method": "r²SCAN+rVV10", "program": "dft", "energy_above_hull_meV_per_atom": 15, "magnetic_order": "none"}, "notes_on_the_results": {"notes": ["Without the coupling, neither edge is a threefold level that lies clear of the other bands, so no split-off energy is given.", "The remaining notes are on the crystal's structure and ground state.", "The crystal lies 15 meV per atom above another structure of this formula, a measured one (COD 1536859) in space group I4_1/acd."]}, "run_times": {"this_property": ["r²SCAN single point (12 atoms, 36 k-points): 8 s on 4 vCPUs (AMD EPYC).", "r²SCAN single point (12 atoms, 144 k-points): 9 s on 16 vCPUs (AMD EPYC).", "r²SCAN single point with band energies, 2 runs (12 atoms, 36 k-points): 6 s (bands at 91 k-points) and 11 s (bands at 130 k-points) on 16 vCPUs (AMD EPYC).", "r²SCAN single point with band energies (12 atoms, 36 k-points, bands at 15 k-points): 10 s on 4 vCPUs (AMD EPYC).", "r²SCAN+SOC single point with band energies (12 atoms, 36 k-points, with a search for the band edges over many further k-points): 10 s on 16 vCPUs (AMD EPYC).", "Together these used 11 vCPU-minutes."]}}